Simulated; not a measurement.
{"series": "Ions by the loss of O from Ni(O)X, in the gas", "what_changes": "the ligand X", "about": "These values are gathered from the members' own records, and the series may have further members that aren't given here. A pair of members is compared in the methods that have both. The methods disagree on it if two put it in opposite orders, each by more than any stated margin, and it's otherwise too close to tell if one is within that margin. Signs are counted likewise. A percentage is null where the mean size is within the margin. Agreement between methods doesn't show that they're right.", "quantities": [{"quantity": "the threshold at 0 K of dissociative attachment, with the electron on what is lost, in eV", "methods_and_checks": ["A threshold is the least energy that an electron has to bring for the parts at rest, with no barrier or resonance calculated, and a negative one means that the step gives out energy. Single points in PySCF, in a triple-zeta basis with diffuse functions (quadruple zeta for CCSD(T)), on ωB97X-D3(BJ) structures, with a shared spin–orbit shift and, unless the value is vertical, zero-point energy. A member may never have been made. Each ion has the lowest form that any start reached. Other isomers weren't searched for, and may lie lower. Thresholds of attachment aren't checked against measurements."], "members": [{"member": "e⁻ + Ni(O)H → NiH + O⁻ (X = H)", "note": "The methods disagree on the spin of Ni(O)H: the doublet is lower in r²SCAN-D4, by up to 0.20 eV. The relaxed Ni(O)H is taken as the quartet in every method. In the reference determinant of B2GP-PLYP-D3(BJ), NiH is a mixture of spins (⟨S²⟩ is 1.41, against 0.75 for a pure doublet), which makes B2GP-PLYP-D3(BJ) less sure.", "ωB97M-V": 1.38, "PBE0-D3(BJ)": 1.63, "r²SCAN-D4": 2.05, "B2GP-PLYP-D3(BJ)": 1.75, "CCSD(T)": 1.6}, {"member": "e⁻ + NiOF → NiF + O⁻ (X = F)", "note": "ωB97M-V is 0.57 eV from CCSD(T) for this value, so the main value is unsure. In r²SCAN-D4, NiF slid away from the electronic state that it started in.", "ωB97M-V": 2.2, "PBE0-D3(BJ)": 2.61, "r²SCAN-D4": 3.13, "B2GP-PLYP-D3(BJ)": 2.56, "CCSD(T)": 2.77}, {"member": "e⁻ + NiOCl → NiCl + O⁻ (X = Cl)", "note": "ωB97M-V is 0.67 eV from CCSD(T) for this value, so the main value is unsure. In the reference determinant of B2GP-PLYP-D3(BJ), NiCl is a mixture of spins (⟨S²⟩ is 1.59, against 0.75 for a pure doublet), which makes B2GP-PLYP-D3(BJ) less sure. Its own record has more doubts.", "ωB97M-V": 1.76, "PBE0-D3(BJ)": 2.14, "r²SCAN-D4": 2.78, "B2GP-PLYP-D3(BJ)": 2.24, "CCSD(T)": 2.43}, {"member": "e⁻ + NiOBr → NiBr + O⁻ (X = Br)", "note": "ωB97M-V is 0.40 eV from CCSD(T) for this value, so the main value is unsure.", "ωB97M-V": 1.66, "PBE0-D3(BJ)": 2.02, "r²SCAN-D4": 2.69, "B2GP-PLYP-D3(BJ)": 1.13, "CCSD(T)": 2.06}, {"member": "e⁻ + NiOI → NiI + O⁻ (X = I)", "note": "ωB97M-V is 0.39 eV from CCSD(T) for this value, so the main value is unsure.", "ωB97M-V": 1.49, "PBE0-D3(BJ)": 1.85, "r²SCAN-D4": 2.55, "B2GP-PLYP-D3(BJ)": 0.96, "CCSD(T)": 1.88}, {"member": "e⁻ + NiO(OH) → Ni(OH) + O⁻ (X = OH, hydroxo)", "note": "In the reference determinant of CCSD(T), Ni(OH) is a mixture of spins (⟨S²⟩ is 1.36, against 0.75 for a pure doublet), which makes CCSD(T) and B2GP-PLYP-D3(BJ) less sure. In B2GP-PLYP-D3(BJ), Ni(OH) slid away from the electronic state that it started in.", "ωB97M-V": 2.22, "PBE0-D3(BJ)": 2.48, "r²SCAN-D4": 2.92, "B2GP-PLYP-D3(BJ)": 2.53, "CCSD(T)": 2.53}], "agreement": {"margin": 0.05, "all methods": {"on_each_member's_sign": {"agree": 6, "disagree": 0}, "on_each_pair's_order": {"agree": 12, "disagree": 2, "too_close_to_tell": 1}}, "PBE0-D3(BJ) against ωB97M-V": {"on_each_member's_sign": {"agree": 6, "disagree": 0}, "on_each_pair's_order": {"agree": 14, "disagree": 0, "too_close_to_tell": 1}, "mean_difference": 0.337, "mean_absolute_difference_as_percent_of_the_mean_size": 18.9, "mean_absolute_difference_in_changes_between_members_as_percent_of_their_mean_size": 18.0}, "r²SCAN-D4 against ωB97M-V": {"on_each_member's_sign": {"agree": 6, "disagree": 0}, "on_each_pair's_order": {"agree": 14, "disagree": 0, "too_close_to_tell": 1}, "mean_difference": 0.902, "mean_absolute_difference_as_percent_of_the_mean_size": 50.5, "mean_absolute_difference_in_changes_between_members_as_percent_of_their_mean_size": 47.1}, "B2GP-PLYP-D3(BJ) against ωB97M-V": {"on_each_member's_sign": {"agree": 6, "disagree": 0}, "on_each_pair's_order": {"agree": 12, "disagree": 2, "too_close_to_tell": 1}, "mean_difference": 0.0767, "mean_absolute_difference_as_percent_of_the_mean_size": 24.1, "mean_absolute_difference_in_changes_between_members_as_percent_of_their_mean_size": 121.3}, "CCSD(T) against ωB97M-V": {"on_each_member's_sign": {"agree": 6, "disagree": 0}, "on_each_pair's_order": {"agree": 14, "disagree": 0, "too_close_to_tell": 1}, "mean_difference": 0.427, "mean_absolute_difference_as_percent_of_the_mean_size": 23.9, "mean_absolute_difference_in_changes_between_members_as_percent_of_their_mean_size": 47.3}}}, {"quantity": "the threshold at 0 K of dissociative ionisation, in eV", "methods_and_checks": ["A threshold is the least energy that an electron has to bring for the parts at rest, with no barrier or resonance calculated, and a negative one means that the step gives out energy. Single points in PySCF, in a triple-zeta basis with diffuse functions (quadruple zeta for CCSD(T)), on ωB97X-D3(BJ) structures, with a shared spin–orbit shift and, unless the value is vertical, zero-point energy. A member may never have been made. Each ion has the lowest form that any start reached. Other isomers weren't searched for, and may lie lower. The check that follows covers only the members that are marked as within it. On 16 measured thresholds of dissociative ionisation (of halomethanes, three hydrides and three carbonyls), ωB97M-V is off by a mean of 0.25 eV (2.1%), which passes the limit of 3% that was set beforehand, as do its trends."], "members": [{"member": "e⁻ + Ni(O)H → NiH⁺ + O + 2 e⁻ (X = H)", "note": "The methods disagree on the spin of Ni(O)H: the doublet is lower in r²SCAN-D4, by up to 0.20 eV. The relaxed Ni(O)H is taken as the quartet in every method.", "ωB97M-V": 11.43, "PBE0-D3(BJ)": 11.49, "r²SCAN-D4": 12.07, "B2GP-PLYP-D3(BJ)": 11.26, "CCSD(T)": 11.58}, {"member": "e⁻ + NiOF → NiF⁺ + O + 2 e⁻ (X = F)", "note": "ωB97M-V is 0.50 eV from CCSD(T) for this value, so the main value is unsure. CCSD(T) is unsure, since its triples move it by 0.77 eV for this value.", "ωB97M-V": 12.89, "PBE0-D3(BJ)": 13.08, "r²SCAN-D4": 13.78, "B2GP-PLYP-D3(BJ)": 13.54, "CCSD(T)": 13.39}, {"member": "e⁻ + NiOCl → NiCl⁺ + O + 2 e⁻ (X = Cl)", "note": "ωB97M-V is 0.55 eV from CCSD(T) for this value, so the main value is unsure. CCSD(T) is unsure, since its triples move it by 0.75 eV for this value.", "ωB97M-V": 12.45, "PBE0-D3(BJ)": 12.56, "r²SCAN-D4": 13.08, "B2GP-PLYP-D3(BJ)": 12.32, "CCSD(T)": 13.0}, {"member": "e⁻ + NiOBr → NiBr⁺ + O + 2 e⁻ (X = Br)", "note": "The methods disagree on the spin of NiBr⁺: the singlet is lower in B2GP-PLYP-D3(BJ), by up to 0.05 eV. The relaxed NiBr⁺ is taken as the triplet in every method. ωB97M-V is 0.38 eV from CCSD(T) for this value, so the main value is unsure.", "ωB97M-V": 12.14, "PBE0-D3(BJ)": 12.22, "r²SCAN-D4": 12.73, "B2GP-PLYP-D3(BJ)": 12.06, "CCSD(T)": 12.52}, {"member": "e⁻ + NiOI → NiI⁺ + O + 2 e⁻ (X = I)", "note": "The methods disagree on the spin of NiI⁺: the singlet is lower in B2GP-PLYP-D3(BJ), by up to 0.43 eV. The relaxed NiI⁺ is taken as the triplet in every method. ωB97M-V is 0.38 eV from CCSD(T) for this value, so the main value is unsure. Its own record has more doubts.", "ωB97M-V": 11.55, "PBE0-D3(BJ)": 11.65, "r²SCAN-D4": 12.16, "B2GP-PLYP-D3(BJ)": 11.61, "CCSD(T)": 11.93}, {"member": "e⁻ + NiO(OH) → Ni(OH)⁺ + O + 2 e⁻ (X = OH, hydroxo)", "ωB97M-V": 12.04, "PBE0-D3(BJ)": 12.15, "r²SCAN-D4": 12.71, "B2GP-PLYP-D3(BJ)": 11.97, "CCSD(T)": 12.28}], "agreement": {"margin": 0.05, "all methods": {"on_each_member's_sign": {"agree": 6, "disagree": 0}, "on_each_pair's_order": {"agree": 14, "disagree": 0, "too_close_to_tell": 1}}, "PBE0-D3(BJ) against ωB97M-V": {"on_each_member's_sign": {"agree": 6, "disagree": 0}, "on_each_pair's_order": {"agree": 15, "disagree": 0}, "mean_difference": 0.108, "mean_absolute_difference_as_percent_of_the_mean_size": 0.9, "mean_absolute_difference_in_changes_between_members_as_percent_of_their_mean_size": 7.4}, "r²SCAN-D4 against ωB97M-V": {"on_each_member's_sign": {"agree": 6, "disagree": 0}, "on_each_pair's_order": {"agree": 14, "disagree": 0, "too_close_to_tell": 1}, "mean_difference": 0.672, "mean_absolute_difference_as_percent_of_the_mean_size": 5.6, "mean_absolute_difference_in_changes_between_members_as_percent_of_their_mean_size": 16.7}, "B2GP-PLYP-D3(BJ) against ωB97M-V": {"on_each_member's_sign": {"agree": 6, "disagree": 0}, "on_each_pair's_order": {"agree": 15, "disagree": 0}, "mean_difference": 0.0433, "mean_absolute_difference_as_percent_of_the_mean_size": 1.6, "mean_absolute_difference_in_changes_between_members_as_percent_of_their_mean_size": 46.3}, "CCSD(T) against ωB97M-V": {"on_each_member's_sign": {"agree": 6, "disagree": 0}, "on_each_pair's_order": {"agree": 15, "disagree": 0}, "mean_difference": 0.367, "mean_absolute_difference_as_percent_of_the_mean_size": 3.0, "mean_absolute_difference_in_changes_between_members_as_percent_of_their_mean_size": 27.5}}}, {"quantity": "the threshold at 0 K of dissociative attachment, with the electron on what remains, in eV", "methods_and_checks": ["A threshold is the least energy that an electron has to bring for the parts at rest, with no barrier or resonance calculated, and a negative one means that the step gives out energy. Single points in PySCF, in a triple-zeta basis with diffuse functions (quadruple zeta for CCSD(T)), on ωB97X-D3(BJ) structures, with a shared spin–orbit shift and, unless the value is vertical, zero-point energy. A member may never have been made. Each ion has the lowest form that any start reached. Other isomers weren't searched for, and may lie lower. Thresholds of attachment aren't checked against measurements."], "members": [{"member": "e⁻ + Ni(O)H → NiH⁻ + O (X = H)", "note": "The methods disagree on the spin of Ni(O)H: the doublet is lower in r²SCAN-D4, by up to 0.20 eV. The relaxed Ni(O)H is taken as the quartet in every method. The methods disagree on the spin of NiH⁻: the singlet is lower in B2GP-PLYP-D3(BJ), by up to 0.58 eV. The relaxed NiH⁻ is taken as the triplet in every method.", "ωB97M-V": 2.51, "PBE0-D3(BJ)": 2.53, "r²SCAN-D4": 2.93, "B2GP-PLYP-D3(BJ)": 2.74, "CCSD(T)": 2.56}, {"member": "e⁻ + NiOF → NiF⁻ + O (X = F)", "note": "The methods disagree on the spin of NiF⁻: the singlet is lower in B2GP-PLYP-D3(BJ), by up to 0.20 eV. The relaxed NiF⁻ is taken as the triplet in every method. ωB97M-V is 0.52 eV from CCSD(T) for this value, so the main value is unsure. Its own record has more doubts.", "ωB97M-V": 2.24, "PBE0-D3(BJ)": 2.45, "r²SCAN-D4": 2.98, "B2GP-PLYP-D3(BJ)": 2.97, "CCSD(T)": 2.76}, {"member": "e⁻ + NiOCl → NiCl⁻ + O (X = Cl)", "note": "The methods disagree on the spin of NiCl⁻: the singlet is lower in B2GP-PLYP-D3(BJ), by up to 0.49 eV. The relaxed NiCl⁻ is taken as the triplet in every method. ωB97M-V is 0.54 eV from CCSD(T) for this value, so the main value is unsure. Its own record has more doubts.", "ωB97M-V": 1.89, "PBE0-D3(BJ)": 2.07, "r²SCAN-D4": 2.63, "B2GP-PLYP-D3(BJ)": 1.94, "CCSD(T)": 2.43}, {"member": "e⁻ + NiOBr → NiBr⁻ + O (X = Br)", "note": "The methods disagree on the spin of NiBr⁻: the singlet is lower in B2GP-PLYP-D3(BJ), by up to 0.55 eV. The relaxed NiBr⁻ is taken as the triplet in every method. In B2GP-PLYP-D3(BJ), NiBr⁻ slid away from the electronic state that it started in.", "ωB97M-V": 1.77, "PBE0-D3(BJ)": 1.95, "r²SCAN-D4": 2.52, "B2GP-PLYP-D3(BJ)": 1.88, "CCSD(T)": 2.11}, {"member": "e⁻ + NiOI → NiI⁻ + O (X = I)", "note": "The methods disagree on the spin of NiI⁻: the singlet is lower in B2GP-PLYP-D3(BJ), by up to 0.68 eV. The relaxed NiI⁻ is taken as the triplet in every method. In B2GP-PLYP-D3(BJ), NiI⁻ slid away from the electronic state that it started in.", "ωB97M-V": 1.6, "PBE0-D3(BJ)": 1.78, "r²SCAN-D4": 2.39, "B2GP-PLYP-D3(BJ)": 1.84, "CCSD(T)": 1.91}, {"member": "e⁻ + NiO(OH) → Ni(OH)⁻ + O (X = OH, hydroxo)", "note": "The methods disagree on the spin of Ni(OH)⁻: the singlet is lower in B2GP-PLYP-D3(BJ), by up to 0.42 eV. The relaxed Ni(OH)⁻ is taken as the triplet in every method.", "ωB97M-V": 2.71, "PBE0-D3(BJ)": 2.76, "r²SCAN-D4": 3.23, "B2GP-PLYP-D3(BJ)": 2.73, "CCSD(T)": 2.84}], "agreement": {"margin": 0.05, "all methods": {"on_each_member's_sign": {"agree": 6, "disagree": 0}, "on_each_pair's_order": {"agree": 11, "disagree": 2, "too_close_to_tell": 2}}, "PBE0-D3(BJ) against ωB97M-V": {"on_each_member's_sign": {"agree": 6, "disagree": 0}, "on_each_pair's_order": {"agree": 15, "disagree": 0}, "mean_difference": 0.137, "mean_absolute_difference_as_percent_of_the_mean_size": 6.4, "mean_absolute_difference_in_changes_between_members_as_percent_of_their_mean_size": 16.5}, "r²SCAN-D4 against ωB97M-V": {"on_each_member's_sign": {"agree": 6, "disagree": 0}, "on_each_pair's_order": {"agree": 14, "disagree": 0, "too_close_to_tell": 1}, "mean_difference": 0.66, "mean_absolute_difference_as_percent_of_the_mean_size": 31.1, "mean_absolute_difference_in_changes_between_members_as_percent_of_their_mean_size": 31.3}, "B2GP-PLYP-D3(BJ) against ωB97M-V": {"on_each_member's_sign": {"agree": 6, "disagree": 0}, "on_each_pair's_order": {"agree": 11, "disagree": 2, "too_close_to_tell": 2}, "mean_difference": 0.23, "mean_absolute_difference_as_percent_of_the_mean_size": 10.8, "mean_absolute_difference_in_changes_between_members_as_percent_of_their_mean_size": 52.2}, "CCSD(T) against ωB97M-V": {"on_each_member's_sign": {"agree": 6, "disagree": 0}, "on_each_pair's_order": {"agree": 14, "disagree": 1}, "mean_difference": 0.315, "mean_absolute_difference_as_percent_of_the_mean_size": 14.9, "mean_absolute_difference_in_changes_between_members_as_percent_of_their_mean_size": 45.0}}}]}